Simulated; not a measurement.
{"step": "Ir(CH2CHCH2)3* + H* → Ir(CH2CHCH2)2* + CH3CHCH2*", "face": "IrSi(011)", "about": "Part of a network of reactions for the thermal atomic layer deposition of IrSi on itself. The slab was cut from the crystal at rev-vdW-DF2's lattice (a = 5.556, b = 3.295, c = 6.265 Å), and is 7.4 Å thick, with its lowest 50% of atoms held and Si outermost. In rev-vdW-DF2 it had the lowest surface energy, by only 1 to 3%, of 38 endings of 9 low-index faces that aren't polar, each in its smallest cell, at chemical potentials midway between those of the film's equilibria with its two neighbouring solids. In rev-vdW-DF2's tests of this slab with Cl, CO and an adatom, a finer k-mesh than the energies' moved an energy of adsorption by up to 0.03 eV (1.6%), and more held layers by 0.07 eV (4.1%), where the percentages are of those energies' mean size.", "method": "Plane-wave PAW DFT in our DFT code. rev-vdW-DF2 made the structures and vibrations, from starts that learned potentials proposed, and r²SCAN+rVV10, optB88-vdW and RPBE are single points on those structures. optB88-vdW is close kin to rev-vdW-DF2, so their agreement shows little, and RPBE has no dispersion, so it binds large fragments too weakly. A star marks what is adsorbed. Each fragment is alone in its cell on a clean face, where a film that grows is crowded and rough. Energies are electronic, with no zero-point energy unless they say so. The slab is Ir48Si48, with its lowest 48 atoms held, in a cell of 1.57 nm² by 27.5 Å, with a dipole correction. Its k-mesh is 2×2 shifted for structures and 2×2 shifted for energies, which are extrapolated from a Gaussian smearing of 0.2 eV. Each energy had a search for lower electronic states. rev-vdW-DF2's also tested for a magnet, and the other methods have spin only where it found one. Wavenumbers are with the slab held still, so by the reduced mass the stretch of a bond to one of its atoms is too low, by up to about half where that atom is much the lighter. Reactants and products are each at their lowest found, and apart, from runs that aren't among those timed here. For a metal complex that any cycle doses, a whole silane, H2, O2, O3 and N2O, that is only among the forms in which it lands from the gas. Atoms count as bonded within 1.22 times the sum of their covalent radii plus 0.1 Å, and hollows of different stacking aren't told apart.", "search": "The learned potential PET-MAD began 64 scans, and refined the lowest. Another learned potential climbed from 32 copies of the lowest tops. A second search began from a low pose of Ir(CH2CHCH2)3* that DFT had relaxed. DFT tried 4 of the lowest paths, and a lower one may exist. Moves between sites and conformers are taken to be faster than the step. One calculator jumped between all these structures, which is the likely cause of any warning on its trajectory's energy.", "known_errors": ["Against 15 barriers of small molecules on Ru, Rh, Ir and NiAl, derived from measurements (three are those of functionals that match molecular beams, one of them RPBE), the mean absolute error was 0.41 eV (46% of the mean size) in rev-vdW-DF2, 0.50 (55%) in r²SCAN+rVV10, 0.35 (39%) in optB88-vdW and 0.16 (18%) in RPBE. On average rev-vdW-DF2 put the 7 from the gas 0.56 eV (77%) too low, the 5 splittings on the surface 0.29 eV (31%) too low and the 3 recombinations 0.28 eV (22%) too high. In rev-vdW-DF2, 29 differences between them of over 0.2 eV (0.87 on average) were 58% off, and 86% had the right sign. So rev-vdW-DF2 missed our pass mark (0.2 eV and 25%, with differences under 50% off and 85% right in sign). RPBE met it. Trends between faces are barely tested. No measured case had a halogen, a precursor or a large ligand, or was on Mo or a silicide.", "In all 26 whole reactions that were checked against tabulated enthalpies (of metal halides, carbonyls and RuO₄), all four methods put the way from the gaseous precursor to the film too far uphill, by a mean 1.6 to 1.9 eV a molecule (47% to 57% of the mean size). Their spread doesn't show this error, and how it's shared among the steps is unknown.", "A random 162 steps were searched again on PET-MAD alone, about three times as hard and from another seed. In rev-vdW-DF2 its top was over 0.1 eV lower (about 14% of a typical barrier) in 24, and that much higher in 11. Only 10 of the lower ones were converged saddles that lead to the products, and those were at most 0.5 eV lower.", "As a test of the program alone, VASP made r²SCAN+rVV10 single points on the same structures for 1099 steps of smaller fragments without spin. Its barriers differed from our DFT code's by a mean 0.004 eV (0.6% of their mean size), and by at most 0.03."], "outcome": "The top is a saddle that was converged on DFT's forces, with a negative curvature along its mode. DFT relaxations from its two sides gave the structures before and after it. Those could stop at 0.05 eV/Å, so either may be a shelf and no true minimum. It's the highest point of a path of several stages, not all of which DFT followed. The reactants are still whole on both sides of this saddle, so it only changes how they're bound. A further search went on from there towards the products, and its top lies 0.17 eV lower in rev-vdW-DF2.", "top_above_the_reactants_eV": {"rev-vdW-DF2": 1.02, "r²SCAN+rVV10": 1.09, "optB88-vdW": 0.97, "RPBE": 1.06, "range": "0.12 eV, 12% of their mean size (0.12 eV without RPBE)"}, "reaction_energy_eV": {"rev-vdW-DF2": -1.64, "r²SCAN+rVV10": -1.86, "optB88-vdW": -1.44, "RPBE": -1.25, "range": "0.61 eV, 39% of their mean size (0.42 eV without RPBE)", "signs": "agree"}, "rates": {"about": "By transition-state theory, at kT/h over the highest in free energy of the top and the two sides, with no tunnelling, diffusion or count of equivalent paths. Where two fragments meet, a constant is per site, and is to be multiplied by both coverages. The adsorbate's atoms vibrate harmonically on a rigid slab, with imaginary modes and those under 50 cm⁻¹ raised to that, which understates the entropy of what is loosely bound.", "°C": [200, 300, 400], "forward": {"rev-vdW-DF2_zero_point_change_to_the_top_eV": -0.05, "rev-vdW-DF2_prefactor_over_the_top_at_300_°C_per_s": "1.9e+13", "log10_rate_constant_per_s": {"rev-vdW-DF2": [2.9, 4.7, 6.1], "r²SCAN+rVV10": [2.1, 4.1, 5.5], "optB88-vdW": [3.4, 5.2, 6.4], "RPBE": [2.4, 4.4, 5.7], "range": [1.3, 1.1, 0.9], "range_without_RPBE": [1.3, 1.1, 0.9]}}, "backward": {"rev-vdW-DF2_zero_point_change_to_the_top_eV": -0.12, "rev-vdW-DF2_prefactor_over_the_top_at_300_°C_per_s": "7.5e+13", "log10_rate_constant_per_s": {"rev-vdW-DF2": [-13.3, -8.5, -5.0], "r²SCAN+rVV10": [-16.4, -11.0, -7.2], "optB88-vdW": [-10.7, -6.3, -3.2], "RPBE": [-9.5, -5.4, -2.4], "range": [6.9, 5.6, 4.8], "range_without_RPBE": [5.7, 4.7, 4.0]}}}, "in_rev-vdW-DF2": {"apart": {"Ir(CH2CHCH2)3*": "Ir to 1 Si; C to 1 Si", "H*": "H to 1 Ir", "Ir(CH2CHCH2)2*": "Ir to 4 Ir and 2 Si; C to 1 Si; C to 1 Ir", "CH3CHCH2*": "C to 1 Si; C to 1 Ir"}, "along_the_path": {"before": {"eV_against_the_top_on_the_structures_mesh": -1.08, "parting_Ir1–C2_Å": 2.2, "forming_C2–H26_Å": 2.94, "bonded": "Ir to 1 Si; C to 1 Si; H to 1 Ir"}, "top": {"eV_against_the_top_on_the_structures_mesh": 0.0, "parting_Ir1–C2_Å": 2.14, "forming_C2–H26_Å": 2.57, "bonded": "Ir to 1 Si; C to 1 Si; H to 1 Ir"}, "after": {"eV_against_the_top_on_the_structures_mesh": -0.63, "parting_Ir1–C2_Å": 2.18, "forming_C2–H26_Å": 2.29, "bonded": "Ir to 1 Ir and 1 Si; C to 1 Si; H to 1 Ir"}}, "at_the_top": {"bonds_to_the_slab_Å": {"Ir1–Si(s)": [2.39], "C18–Si(s)": [1.93], "H26–Ir(s)": [1.59]}, "own_bonds_Å": {"Ir1–C2": 2.14, "C2–C5": 1.46, "C5–C7": 1.36, "Ir1–C10": 2.3, "Ir1–C13": 2.18, "C10–C13": 1.41, "Ir1–C15": 2.15, "C13–C15": 1.43, "Ir1–C21": 2.22, "C18–C21": 1.5, "Ir1–C23": 2.26, "C21–C23": 1.41}, "bader_charge_e": -0.66, "bader_charges_e": {"Ir1": 0.23, "C2": -0.14, "C5": -0.04, "C7": -0.07, "C10": -0.11, "C13": -0.07, "C15": -0.07, "C18": -0.59, "C21": -0.06, "C23": -0.11}, "work_function_eV": {"clean": 4.95, "with_it": 4.21}, "d_band_centre_of_the_bonded_atoms_when_clean_eV": -2.08, "largest_move_of_a_slab_atom_Å": 0.3, "wavenumbers_cm-1": "120i 33 60 70 86 97 118 124 142 187 199 215 248 257 276 326 342 387 412 414 424 445 456 544 554 574 626 695 730 760 785 832 855 868 879 907 928 932 943 955 960 979 997 1010 1018 1051 1099 1162 1165 1171 1214 1227 1273 1361 1372 1382 1391 1424 1455 1466 1471 1541 2174 2902 2945 2977 2990 3006 3013 3014 3019 3025 3033 3037 3091 3102 3112 3121", "structure_Å": "Ir1 0.00 0.00 2.51; C2 1.74 -1.24 2.62; H3 2.06 -1.69 1.68; H4 2.58 -0.71 3.10; C5 1.03 -2.15 3.51; H6 1.04 -1.92 4.59; C7 0.35 -3.27 3.11; H8 -0.16 -3.91 3.82; H9 0.32 -3.55 2.06; C10 -1.75 1.50 2.48; H11 -1.57 2.15 3.34; H12 -2.01 2.02 1.56; C13 -2.16 0.17 2.69; H14 -2.72 -0.39 1.93; C15 -1.61 -0.45 3.85; H16 -1.50 0.13 4.77; H17 -1.76 -1.52 4.00; C18 1.05 2.95 2.13; H19 0.07 3.38 2.41; H20 1.82 3.72 2.36; C21 1.38 1.70 2.89; H22 2.37 1.31 2.64; C23 0.87 1.29 4.15; H24 1.50 0.68 4.80; H25 0.11 1.88 4.66; H26 2.16 0.44 0.72; Si(s) -0.24 -0.74 0.25; Si(s) 1.10 2.75 0.21; Ir(s) 1.76 0.49 -0.82"}}, "run_times": ["a search for a fragment's poses with the learned potential PET-MAD (121 atoms): 1,123 s on 16 vCPUs (AMD EPYC).", "a search for a step's saddles with the learned potential PET-MAD, 3 runs (122 atoms): 3,625 to 7,278 s each on 16 vCPUs (Intel Xeon).", "rev-vdW-DF2 search for a saddle and its ends in our DFT code, with the learned potential PET-MAD choosing the steps, 3 runs (122 atoms): 1,696 to 7,672 s each on 16 vCPUs (AMD EPYC, Intel Xeon).", "rev-vdW-DF2 relaxation of a slab in our DFT code (96 atoms): 55 s on 16 vCPUs (AMD EPYC).", "rev-vdW-DF2 single point on a slab in our DFT code, with a search for lower electronic states, 3 runs (96 to 122 atoms): 26 to 386 s each on 16 vCPUs (AMD EPYC).", "r²SCAN+rVV10 single point on a slab in our DFT code, with a search for lower electronic states, 2 runs (96 to 122 atoms): 161 to 232 s each on 16 vCPUs (AMD EPYC, Intel Xeon).", "optB88-vdW single point on a slab in our DFT code, with a search for lower electronic states, 2 runs (96 to 122 atoms): 31 to 172 s each on 16 vCPUs (AMD EPYC, Intel Xeon).", "RPBE single point on a slab in our DFT code, with a search for lower electronic states, 2 runs (96 to 122 atoms): 26 to 45 s each on 16 vCPUs (AMD EPYC).", "searches for saddles and their ends with a learned potential, and not DFT (122 atoms): 35 s on one shared H100.", "rev-vdW-DF2 force constants of an adsorbate by finite differences in our DFT code, 5 runs (122 atoms): 621 to 1,967 s each on 16 vCPUs (AMD EPYC, Intel Xeon)."]}